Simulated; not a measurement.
{"reaction": "[Cu(C₄H₁₃N₃)(H₂O)₂]²⁺ + e⁻ ⇌ [Cu(C₄H₁₃N₃)(H₂O)]⁺ + H₂O", "what": "Reduction of Cu(II) with 1 × diethylenetriamine, at a net charge of +2, to Cu(I), with no proton", "ligand": {"name": "diethylenetriamine", "as_a_neutral_molecule": "C₄H₁₃N₃", "SMILES_without_its_movable_protons,_and_with_its_donors_numbered": "[NH2:1]CC[NH:2]CC[NH2:3]"}, "about": "An equilibrium in water at 25 °C and infinite dilution, of the sort that decides what wet etches, cleans and polishes dissolve and keep in solution. A complex here has one central atom, and is given in its lowest form found, with whatever number of bound waters that has. Ions and ligands are crossed to fill series, so many of these species would really precipitate, polymerise or react further, or form too slowly to be seen, and none of that is considered.", "series": ["Reduction of M(II) with 1 × diethylenetriamine, at a net charge of +2, to M(I), with no proton", "Reduction of Cu(II) with 1 × L, at a net charge of +2, to Cu(I), with no proton", "Reduction of Cu(II) with n × diethylenetriamine, at a net charge of +2, to Cu(I), with no proton", "Reduction of Cu(II) with 1 × diethylenetriamine, at a net charge of q, to Cu(I), with no proton"], "method": {"solvent": "There are two models of the water, both inside a continuum. The fuller one gives each solute 12 explicit outer waters, beyond any that are bound to its centre. The other has no outer waters. The continuum has no hydrogen bonds, and hydrates small or highly charged ions too weakly, so without outer waters a reaction that neutralises charge is often too favourable by many powers of ten.", "structures": "The learned potential OrbMol-v2, with a cheap continuum and corrections from DFT, searched the number of bound waters, the donors, the protons' places, the shape and the conformation. The lowest forms were then relaxed in B3LYP-D4 by PySCF, in C-PCM water with SMD's radii, with def2-SVP on H to F, def2-TZVP on heavier atoms (less the main groups' f functions), and diffuse functions on N, chalcogens and halogens. They were ranked by their free energy in ωB97M-V, the main method, less 8 kJ/mol for each bound water, which is our estimate of its gain from outer waters. The lowest was given outer waters, as were any close second and any likely form with one or two more bound waters, which may last only among outer ones. The lowest of those was then taken, by that method and the potential's vibrations, or by DFT's own where those were in doubt. It's used in every method. The model with no outer waters uses the form from which that cluster was begun, which needn't be its own lowest. Except under its clusters, a species is described below as it is with no outer waters.", "outer_waters": "The learned potential searched about 250 arrangements of the outer waters on that form, and B3LYP-D4 relaxed the whole of the likeliest cluster in which the solute keeps its protons and ligands. Its vibrations are from one-sided differences of DFT's forces, less the potential's estimate of their anharmonic error. A solute X has the chemical potential of X(H₂O)₁₂, less that of (H₂O)₁₂ at a twelfth of the liquid's concentration. One minimum so stands for the liquid's many arrangements. Bound waters may come off as it relaxes, which leaves more than 12 outer ones, and those further ones are subtracted at water's own chemical potential. The solute's conformation isn't searched again among the waters, so it may keep an inner hydrogen bond that they would really open. A free ligand, or an ion with only water's ligands, usually has the mean of two or three independent searches. Any CCSD(T) value with outer waters is ωB97M-V's, plus what CCSD(T) changes in the reaction without them, in which each proton is for this counted as H₃O⁺ less H₂O. There is none if a species has another form among the waters.", "free_energies": "All methods share the terms for nuclear motion: a rigid rotor with B3LYP-D4's unscaled harmonic vibrations, from differences of its forces, with Grimme's free-rotor entropy for modes under about 100 cm⁻¹. Small imaginary wavenumbers, which waters' nearly free turns often give, count as real. The terms include the spin's multiplicity and the symmetry number, which for a complex and its clusters is that of its donors on the nearest ideal polyhedron, halved if it's chiral and its ligand isn't. A linear complex has the whole molecule's, if that is larger. Other forms, conformers and orbital degeneracy aren't counted. Solutes are at 1 mol/L, and water is the pure liquid.", "energies": "Final energies are single points by PySCF, in the def2-TZVPD basis with density fitting, in SMD's continuum of water at 25 °C, with SMD18's radii for Br and I and at least 2 Å for each metal. Elements past Kr have def2's scalar-relativistic core potentials, and there is no other relativity, no spin–orbit coupling and no counterpoise correction. The second continuum is C-PCM, with 1.2 times the van der Waals radii (1.32 Å for H, and at least 2.4 Å for metals) and no surface tensions. The values in a vacuum are on the same structures. There most ions with two or more negative charges don't bind their last electrons, which only the basis holds in. Open shells are unrestricted. Several fillings of the centre's open shell were tried where its levels lie close.", "water": "With outer waters, a water molecule's chemical potential is the step from (H₂O)₁₂ to (H₂O)₁₃, by the means of about 16 searches of each. Without them, it's that of one molecule in the continuum, at 55.34 mol/L.", "protons": "With outer waters, the proton's chemical potential is calculated, as the step from (H₂O)₁₂ to H⁺(H₂O)₁₂. Without them it isn't calculated: its hydration free energy is −1112.5 kJ/mol, which Tissandier and colleagues derived from measurements (as given by Kelly, Cramer and Truhlar, J. Phys. Chem. B 111, 408).", "electrons": "The electron is at the standard hydrogen electrode, with H₂ gas at 1 bar calculated in the same method.", "properties": "Charges, spins and Wiberg's bond orders are of ωB97M-V's orbitals in SMD, in intrinsic atomic orbitals that are built on the free atoms' Hartree–Fock orbitals. The frontier levels are that calculation's too, where the lowest empty one is often a diffuse state, and the dipole is about the centre of mass.", "tests": "Of 464 species that were searched again with twice the starts, 13 came out over 14 kJ/mol lower with outer waters, which is 2.5 powers of ten in a constant, and 13 as much higher. The largest fall was 25 kJ/mol. Of 925 searches of outer waters on ions that had several, 1 ended over 25 kJ/mol above their middle one, or the lower of two. Such a stray is left out, but wouldn't be noticed in a complex with a ligand, which nearly always has only one. In 189 reactions with no outer waters, ωB97M-V/def2-QZVPPD was 2.9 kJ/mol from the main method on average (4.2% of their free energies' mean size). In 189 reactions with no outer waters, ωB97M-V by Psi4 was 0.9 kJ/mol from the main method on average (1.3% of their free energies' mean size).", "runs": "The runs below include those on rival forms, whose warnings needn't apply to the forms that are used."}, "results": [{"model": "with 12 outer waters", "equation": "[Cu(C₄H₁₃N₃)(H₂O)₂]²⁺ + e⁻ ⇌ [Cu(C₄H₁₃N₃)(H₂O)]⁺ + H₂O", "known_error": "Against 76 potentials that were measured, or follow from measured constants, ωB97M-V's values with 12 outer waters were 0.20 V off on average (34% of their mean size), with a mean error of +0.12. The other methods' average misses were: PBE0-D3(BJ) 0.19, r²SCAN-D4 0.31, CCSD(T) 0.08 (on 12). Between like-charged cases that differ only in the ion or the ligand, the 104 changes were off by 35% of their measured mean size, and 96% of the 83 of 0.2 V or more had the right sign. Within one oxidation state, the 46 changes were off by 14% of their measured mean size, and 100% of the 35 of 0.2 V or more had the right sign. The check of ωB97M-V, whose marks were 0.3 V, 50% and 85%, was passed. For the 13 with this case's charges, the mean error was +0.08, with a standard deviation of 0.17. For the 12 with this ion, the mean error was −0.09, with a standard deviation of 0.09. Too few have this ligand to give an error for those.", "scatter": "Independent searches of one solute's outer waters scatter by about 6 kJ/mol, which here is a standard deviation of about 0.08 in the value.", "standard potential against the hydrogen electrode, in V": {"ωB97M-V": -0.41, "PBE0-D3(BJ)": -0.46, "r²SCAN-D4": -0.58}, "agreement": "The 3 methods agree in sign, and span 0.17, or 41% of ωB97M-V's value. They share the structures and the model of the water, whose errors aren't in that spread."}, {"model": "with no outer waters", "equation": "[Cu(C₄H₁₃N₃)(H₂O)₂]²⁺ + e⁻ ⇌ [Cu(C₄H₁₃N₃)(H₂O)]⁺ + H₂O", "known_error": "Against 76 potentials that were measured, or follow from measured constants, ωB97M-V's values with no outer waters were 0.47 V off on average (83% of their mean size), with a mean error of +0.43. The other methods' average misses were: PBE0-D3(BJ) 0.36, r²SCAN-D4 0.27, LC-ωPBE-D3(BJ) 0.44, CCSD(T) 0.29 (on 12). Between like-charged cases that differ only in the ion or the ligand, the 104 changes were off by 29% of their measured mean size, and 99% of the 83 of 0.2 V or more had the right sign. Within one oxidation state, the 46 changes were off by 18% of their measured mean size, and 100% of the 35 of 0.2 V or more had the right sign. The check of ωB97M-V, whose marks were 0.3 V, 50% and 85%, was missed. For the 13 with this case's charges, the mean error was +0.54, with a standard deviation of 0.17. For the 12 with this ion, the mean error was +0.38, with a standard deviation of 0.18. Too few have this ligand to give an error for those.", "standard potential against the hydrogen electrode, in V": {"ωB97M-V": 0.01, "PBE0-D3(BJ)": -0.26, "r²SCAN-D4": -0.42, "LC-ωPBE-D3(BJ)": -0.09}, "agreement": "The 4 methods differ in sign, and span 0.43. They share the structures and the model of the water, whose errors aren't in that spread.", "in_another_continuum": {"ωB97M-V in C-PCM": 0.18}}], "free_energy's_parts_kJ_per_mol, with H₂ as the reductant": {"ωB97M-V energy in a vacuum": 602.4, "ωB97M-V SMD solvation": 563.6, "the protons' cited hydration": -1112.5, "B3LYP-D4 nuclear motion, with spin and symmetry": -54.7, "total with no outer waters": -1.3, "ωB97M-V change to the model with outer waters": 40.6, "total with 12 outer waters": 39.3}, "species": [{"species": "[Cu(C₄H₁₃N₃)(H₂O)₂]²⁺", "spin": "doublet", "spins_tried": ["doublet"], "ωB97M-V_⟨S²⟩": 0.753, "coordination_number": 5, "shape": "square pyramidal", "opposite_each_other": ["H₂O and amine N (like atom 2) of C₄H₁₃N₃", "amine N (like atom 1) of C₄H₁₃N₃ and amine N (like atom 1) of C₄H₁₃N₃"], "bonds_to_the_centre": [{"donor": "amine N (like atom 1) of C₄H₁₃N₃", "B3LYP-D4_lengths_Å": [2.032, 2.033], "ωB97M-V_bond_orders": [0.24, 0.24]}, {"donor": "amine N (like atom 2) of C₄H₁₃N₃", "B3LYP-D4_lengths_Å": [2.038], "ωB97M-V_bond_orders": [0.27]}, {"donor": "H₂O", "B3LYP-D4_lengths_Å": [2.067, 2.293], "ωB97M-V_bond_orders": [0.15, 0.07]}], "ωB97M-V_charges_e": {"Cu": 1.32, "C₄H₁₃N₃": 0.54, "H₂O, on average": 0.07}, "ωB97M-V_spin_on_the_centre": 0.67, "most_positive_proton": {"on": "O", "ωB97M-V_charge_e": 0.438, "B3LYP-D4_bond_length_Å": 0.972}, "ωB97M-V_levels_eV": {"highest filled": -9.667, "lowest empty": -0.484}, "ωB97M-V_dipole_D": 5.54, "ωB97M-V_SMD_solvation_energy_kJ_per_mol": -814.0, "B3LYP-D4_zero_point_energy_kJ_per_mol": 629.5, "symmetry_number": 1, "searched": {"relaxations by the learned potential": 220, "constitutions ranked by DFT": 32, "forms that DFT began to relax": 9}, "other_forms": [{"form": "[Cu(C₄H₁₃N₃)(H₂O)₃]²⁺", "spin": "doublet", "shape": "octahedral", "donors": {"amine N (like atom 1) of C₄H₁₃N₃": 2, "amine N (like atom 2) of C₄H₁₃N₃": 1, "H₂O": 3}, "free_energy_above_it_with_no_outer_waters_kJ_per_mol": {"ωB97M-V": 4.7, "PBE0-D3(BJ)": 7.2, "r²SCAN-D4": 5.8, "LC-ωPBE-D3(BJ)": 9.1}}, {"form": "[Cu(C₄H₁₃N₃)(H₂O)]²⁺", "spin": "doublet", "shape": "square planar", "donors": {"amine N (like atom 1) of C₄H₁₃N₃": 2, "amine N (like atom 2) of C₄H₁₃N₃": 1, "H₂O": 1}, "free_energy_above_it_with_no_outer_waters_kJ_per_mol": {"ωB97M-V": 10.5, "PBE0-D3(BJ)": 7.9, "r²SCAN-D4": 11.0, "LC-ωPBE-D3(BJ)": 6.8}}], "B3LYP-D4_harmonic_wavenumbers_cm⁻¹": "51i 59 62 87 97 109 134 160 209 228 237 262 278 317 323 361 381 406 440 450 457 516 525 622 638 645 848 888 909 926 957 994 1024 1042 1044 1069 1086 1121 1123 1143 1246 1269 1304 1305 1322 1347 1377 1404 1418 1452 1455 1458 1467 1476 1576 1577 1577 1605 3055 3057 3069 3070 3114 3114 3130 3130 3464 3471 3472 3543 3544 3742 3761 3814 3837", "B3LYP-D4_atoms_Å": "Cu 0.000 0.000 0.000; N -1.860 0.698 0.424; C -1.846 2.178 0.308; C -0.506 2.689 0.815; N 0.550 1.960 0.088; C 1.924 2.015 0.622; C 2.723 0.913 -0.058; N 1.995 -0.370 0.110; H -2.084 0.417 1.384; H -2.587 0.291 -0.170; H -2.677 2.633 0.867; H -1.968 2.432 -0.755; H -0.416 3.778 0.670; H -0.390 2.473 1.888; H 0.557 2.266 -0.891; H 2.384 3.002 0.450; H 1.873 1.842 1.707; H 2.800 1.116 -1.137; H 3.742 0.855 0.353; H 2.316 -1.063 -0.571; H 2.184 -0.768 1.035; O -0.222 -0.118 -2.279; O -0.518 -1.970 0.350; H 0.083 -2.624 -0.044; H -1.117 -0.364 -2.561; H 0.354 -0.787 -2.682; H -1.405 -2.220 0.040", "its_clusters_with_outer_waters": [{"hydrogen_bonds_given_to_the_outer_waters": 7, "hydrogen_bonds_taken_from_them": 2, "ωB97M-V_charge_on_them_e": 0.31, "B3LYP-D4_bonds_to_the_centre_Å": {"amine N (like atom 1) of C₄H₁₃N₃": [2.034, 2.036], "amine N (like atom 2) of C₄H₁₃N₃": [2.041], "H₂O": [2.038, 2.294]}, "ωB97M-V_chemical_potential_less_that_with_no_outer_waters_kJ_per_mol": -14.1}], "the_first_cluster's_B3LYP-D4_atoms_Å": "Cu 0.000 0.000 0.000; N -1.514 0.963 0.962; C -1.237 2.417 0.944; C 0.265 2.627 1.090; N 0.926 1.818 0.052; C 2.374 1.579 0.178; C 2.733 0.444 -0.772; N 1.845 -0.706 -0.487; H -1.539 0.616 1.931; H -2.428 0.756 0.555; H -1.784 2.943 1.742; H -1.578 2.819 -0.022; H 0.525 3.694 0.999; H 0.607 2.273 2.074; H 0.732 2.227 -0.874; H 2.955 2.487 -0.053; H 2.587 1.290 1.219; H 2.564 0.759 -1.812; H 3.794 0.170 -0.668; H 1.826 -1.361 -1.270; H 2.195 -1.227 0.326; O -0.853 0.128 -2.125; O -0.759 -1.844 0.422; H -0.429 -2.583 -0.155; H -1.842 0.095 -2.053; H -0.613 -0.697 -2.607; H -1.763 -1.850 0.390; O -4.153 -3.885 -1.117; H -3.771 -3.513 -1.948; H -3.663 -4.705 -0.955; O 0.131 2.587 -2.776; H -0.229 1.672 -2.673; H 0.854 2.502 -3.414; O -0.406 -2.327 -3.276; H -0.061 -2.912 -2.556; H 0.139 -2.503 -4.058; O -3.549 -0.191 -1.908; H -3.551 -0.963 -2.516; H -3.580 -0.610 -1.018; O -3.380 -1.730 0.383; H -3.706 -1.630 1.312; H -3.741 -2.567 0.006; O 2.705 -2.260 1.967; H 3.394 -2.254 2.647; H 1.842 -2.275 2.449; O 2.736 -4.100 -0.065; H 3.440 -3.826 -0.673; H 2.786 -3.465 0.692; O 0.278 -3.792 -1.103; H 1.204 -3.933 -0.759; H -0.159 -4.656 -1.060; O -3.147 -2.576 -3.335; H -3.468 -2.826 -4.215; H -2.161 -2.544 -3.405; O 0.137 -2.237 2.951; H -0.136 -3.102 3.295; H -0.236 -2.186 2.032; O -1.587 -0.238 3.729; H -1.432 0.107 4.621; H -0.918 -0.952 3.593; O -4.009 -1.325 3.004; H -3.180 -0.898 3.335; H -4.709 -0.672 3.152"}, {"species": "[Cu(C₄H₁₃N₃)(H₂O)]⁺", "spin": "singlet", "coordination_number": 4, "shape": "irregular, and nearest to tetrahedral", "bonds_to_the_centre": [{"donor": "amine N (like atom 1) of C₄H₁₃N₃", "B3LYP-D4_lengths_Å": [2.046, 2.052], "ωB97M-V_bond_orders": [0.19, 0.19]}, {"donor": "amine N (like atom 2) of C₄H₁₃N₃", "B3LYP-D4_lengths_Å": [2.293], "ωB97M-V_bond_orders": [0.06]}, {"donor": "H₂O", "B3LYP-D4_lengths_Å": [2.253], "ωB97M-V_bond_orders": [0.09]}], "ωB97M-V_charges_e": {"Cu": 0.69, "C₄H₁₃N₃": 0.26, "H₂O": 0.05}, "most_positive_proton": {"on": "O", "ωB97M-V_charge_e": 0.424, "B3LYP-D4_bond_length_Å": 0.97}, "ωB97M-V_levels_eV": {"highest filled": -7.619, "lowest empty": 0.722}, "ωB97M-V_dipole_D": 2.18, "ωB97M-V_SMD_solvation_energy_kJ_per_mol": -219.6, "B3LYP-D4_zero_point_energy_kJ_per_mol": 557.6, "symmetry_number": 1, "searched": {"relaxations by the learned potential": 220, "constitutions ranked by DFT": 28, "forms that DFT began to relax": 9}, "other_forms": [{"form": "[Cu(C₄H₁₃N₃)]⁺", "spin": "singlet", "shape": "T-shaped", "donors": {"amine N (like atom 1) of C₄H₁₃N₃": 2, "amine N (like atom 2) of C₄H₁₃N₃": 1}, "free_energy_above_it_with_no_outer_waters_kJ_per_mol": {"ωB97M-V": -6.7, "PBE0-D3(BJ)": -9.5, "r²SCAN-D4": -8.4, "LC-ωPBE-D3(BJ)": -9.4}}, {"form": "[Cu(C₄H₁₃N₃)(H₂O)₂]⁺", "spin": "singlet", "shape": "seesaw", "donors": {"amine N (like atom 1) of C₄H₁₃N₃": 1, "amine N (like atom 2) of C₄H₁₃N₃": 1, "H₂O": 2}, "free_energy_above_it_with_no_outer_waters_kJ_per_mol": {"ωB97M-V": 20.5, "PBE0-D3(BJ)": 14.8, "r²SCAN-D4": 11.5, "LC-ωPBE-D3(BJ)": 23.0}}], "B3LYP-D4_harmonic_wavenumbers_cm⁻¹": "38 49 73 87 108 157 192 212 233 253 284 313 349 388 399 413 464 505 570 609 748 833 872 891 900 971 993 1016 1047 1066 1071 1077 1151 1168 1229 1282 1298 1309 1325 1372 1384 1403 1410 1450 1454 1457 1465 1481 1577 1588 1591 2996 3006 3037 3041 3080 3082 3101 3103 3478 3486 3540 3550 3551 3764 3840", "B3LYP-D4_atoms_Å": "Cu 0.000 0.000 0.000; N 0.966 -0.994 1.513; C 2.423 -0.810 1.303; C 2.771 -0.846 -0.184; N 2.097 0.245 -0.893; C 1.879 0.074 -2.332; C 0.664 -0.805 -2.637; N -0.548 -0.309 -1.947; H 0.737 -1.990 1.471; H 0.708 -0.691 2.454; H 2.703 0.170 1.720; H 3.007 -1.578 1.839; H 3.870 -0.809 -0.303; H 2.436 -1.806 -0.610; H 2.582 1.124 -0.715; H 2.760 -0.356 -2.847; H 1.712 1.076 -2.760; H 0.842 -1.835 -2.292; H 0.524 -0.845 -3.731; H -1.313 -0.975 -2.071; H -0.865 0.562 -2.383; O -0.834 1.934 0.800; H -1.674 2.179 0.379; H -1.045 1.877 1.746", "forms_compared_with_outer_waters": {"about": "Each is from its own search, and as DFT left it. Their free energies are by ωB97M-V and the learned potential's vibrations, and are unsure by about 10 kJ/mol. ", "forms": [{"form": "[Cu(C₄H₁₃N₃)(H₂O)]⁺", "spin": "singlet", "shape": "tetrahedral", "donors": {"amine N (like atom 1) of C₄H₁₃N₃": 2, "amine N (like atom 2) of C₄H₁₃N₃": 1, "H₂O": 1}, "free_energy_kJ_per_mol": 0}, {"form": "[Cu(C₄H₁₃N₃)(H₂O)]⁺", "spin": "singlet", "shape": "T-shaped", "donors": {"amine N (like atom 1) of C₄H₁₃N₃": 1, "amine N (like atom 2) of C₄H₁₃N₃": 1, "H₂O": 1}, "free_energy_kJ_per_mol": 4}, {"form": "[Cu(C₄H₁₃N₃)]⁺", "spin": "singlet", "shape": "T-shaped", "donors": {"amine N (like atom 1) of C₄H₁₃N₃": 2, "amine N (like atom 2) of C₄H₁₃N₃": 1}, "free_energy_kJ_per_mol": 19}]}, "its_clusters_with_outer_waters": [{"hydrogen_bonds_given_to_the_outer_waters": 4, "hydrogen_bonds_taken_from_them": 1, "ωB97M-V_charge_on_them_e": 0.09, "B3LYP-D4_bonds_to_the_centre_Å": {"amine N (like atom 1) of C₄H₁₃N₃": [2.042, 2.046], "amine N (like atom 2) of C₄H₁₃N₃": [2.249], "H₂O": [2.186]}, "ωB97M-V_chemical_potential_less_that_with_no_outer_waters_kJ_per_mol": 10.4}], "the_first_cluster's_B3LYP-D4_atoms_Å": "Cu 0.000 0.000 0.000; N 1.130 -0.976 1.392; C 2.530 -0.532 1.192; C 2.839 -0.348 -0.294; N 1.962 0.676 -0.868; C 1.738 0.634 -2.314; C 0.694 -0.413 -2.712; N -0.563 -0.231 -1.953; H 1.071 -1.992 1.269; H 0.838 -0.794 2.352; H 2.662 0.430 1.711; H 3.245 -1.247 1.633; H 3.910 -0.100 -0.419; H 2.667 -1.301 -0.819; H 2.283 1.604 -0.588; H 2.667 0.438 -2.883; H 1.378 1.630 -2.619; H 1.068 -1.425 -2.495; H 0.527 -0.351 -3.801; H -1.201 -1.008 -2.135; H -1.051 0.607 -2.279; O -1.117 1.642 0.913; H -2.031 1.678 0.532; H -1.235 1.472 1.877; O -3.592 1.937 -0.178; H -3.424 2.878 -0.423; H -3.689 1.444 -1.030; O -0.615 -1.346 4.458; H -0.809 -2.088 3.824; H 0.347 -1.353 4.575; O -3.988 0.289 2.065; H -3.969 0.943 1.334; H -3.252 0.566 2.656; O -0.085 3.626 -0.614; H 0.041 3.170 -1.461; H -0.384 2.914 0.007; O -3.905 0.513 -2.500; H -3.691 -0.430 -2.287; H -3.260 0.770 -3.177; O 0.951 -4.044 1.177; H 1.606 -4.608 1.617; H 0.732 -4.514 0.357; O -2.759 4.522 -0.753; H -2.967 4.857 -1.638; H -1.796 4.317 -0.776; O -1.297 -3.308 2.704; H -1.820 -2.787 2.051; H -0.514 -3.616 2.196; O 2.632 3.690 0.109; H 1.672 3.735 -0.104; H 2.663 3.568 1.069; O -2.581 -1.704 0.833; H -3.140 -1.015 1.282; H -1.758 -1.223 0.599; O -3.294 -2.053 -1.788; H -4.020 -2.687 -1.885; H -3.118 -1.996 -0.816; O -1.668 0.956 3.498; H -1.245 0.133 3.863; H -1.686 1.595 4.225"}], "run_times": ["a search by a learned potential (OrbMol-v2, with a cheap continuum), with single points and forces by B3LYP-D4 in C-PCM water in PySCF, 2 runs (30 to 36 atoms): 650 to 1,299 s each on 16 vCPUs (AMD EPYC).", "relaxation of the likeliest forms by B3LYP-D4 in C-PCM water, in PySCF (30 atoms): 1,054 s on 16 vCPUs (AMD EPYC).", "a search by a learned potential (OrbMol-v2, with a cheap continuum), with single points by B3LYP-D4 in C-PCM water in PySCF (3 atoms): 18 s on 8 vCPUs (AMD EPYC).", "relaxation of the likeliest forms by B3LYP-D4 in C-PCM water, in PySCF (3 atoms): 17 s on 4 vCPUs (AMD EPYC).", "vibrations by B3LYP-D4 in C-PCM water, in PySCF, 2 runs (2 to 3 atoms): 5 to 7 s each on 4 vCPUs (AMD EPYC).", "def2-TZVPD single points in PySCF, in four functionals in SMD water, and in ωB97M-V also in C-PCM and a vacuum, 10 runs (2 to 30 atoms): 5 to 1,990 s each on 4 vCPUs (AMD EPYC, Intel Xeon).", "vibrations by B3LYP-D4 in C-PCM water, in PySCF, 6 runs (21 to 30 atoms): 313 to 1,643 s each on 16 vCPUs (AMD EPYC).", "a search of outer waters by a learned potential (OrbMol-v2, with a cheap continuum), 5 runs (57 to 66 atoms): 653 to 1,990 s each on 32 vCPUs (AMD EPYC, Intel Xeon).", "relaxation with outer waters by B3LYP-D4 in C-PCM water, in PySCF, 2 runs (63 to 66 atoms): 1,553 to 1,756 s each on 32 vCPUs (AMD EPYC).", "def2-TZVPD single points in PySCF, in three functionals in SMD water, 4 runs (60 to 66 atoms): 1,138 to 1,511 s each on 32 vCPUs (AMD EPYC).", "vibrations with outer waters by B3LYP-D4 in C-PCM water, in PySCF, 8 runs (60 to 63 atoms): 1,608 to 2,171 s each on 32 vCPUs (AMD EPYC, Intel Xeon).", "relaxation of the likeliest forms by B3LYP-D4 in C-PCM water, in PySCF (27 atoms): 641 s on 8 vCPUs (AMD EPYC).", "relaxation with outer waters by B3LYP-D4 in C-PCM water, in PySCF, 3 runs (57 to 63 atoms): 1,334 to 2,212 s each on 16 vCPUs (AMD EPYC).", "def2-TZVPD single points in PySCF, in three functionals in SMD water (57 atoms): 1,712 s on 16 vCPUs (AMD EPYC).", "relaxation by B3LYP-D4 in C-PCM water, in PySCF (2 atoms): 17 s on 4 vCPUs (AMD EPYC)."]}